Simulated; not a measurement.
{"material": "amorphous Si₆₅Y₃₅ oxide", "family": "silicate glasses and oxynitrides", "design": {"base": "Si", "second": "Y", "second_percent": 35, "third": null, "third_percent": 0, "fourth": null, "fourth_percent": 0, "nitrogen": 0}, "nominal_atomic_percent": {"O": 64.6, "Si": 23.01, "Y": 12.39}, "method": "One cell of this glass, which learned potentials quenched from the melt and DFT then relaxed. One cell's values scatter about the glass's. Springs kept the hot anions from pairing. So fast a quench leaves more disorder than a real glass has, and the composition may really crystallise or unmix. VASP then calculated the cells in r²SCAN+rVV10 at one k-point, without spin. A cell counts as relaxed if no force is over 0.15 eV/Å. A learned potential proposes how the ions follow a strain or a field, and directions in which it slides are pinned. That can leave one cell's modulus a fifth too high. The moduli are Voigt's averages, an upper bound. Neighbours are counted within 1.32 times the cation's usual distance to its three nearest anions, and their means are over the cations. The mean bond length averages each kind of bond's median. The formation energy is from the elements' crystals and molecules, whose runs had their own cutoff and k-meshes, with no correction. The electrons' responses are plain r²SCAN's. The spectrum is of independent electrons on a finer mesh, with the empty bands raised by HSE06's shift. Tauc's line is fitted where α is 30,000 to 200,000 per cm, and no gap is given where it ends well below the cells' lowest transitions. The index is at 633 nm, from ε∞ in a finite field, with that spectrum's dispersion.", "check_against_measurements": {"summary": "Against measurements on dense films and bulk glasses of oxides and oxynitrides, this method's mean error, and its root-mean-square error in a change, were: density 1% low and 5% (45 cases); Young's modulus 18% low and 21% (29 cases); index 1% high and 3% (34 cases); dielectric constant κ 3% low and 37% (76 cases); Tauc gap 13% low and 23% (31 cases, and 1 with no value). Over amorphous materials of all sorts, they were 1% high and 2% for 50 bond lengths, and 1% high and 13% for 53 coordination numbers. No formation energy or thermal conductivity was compared.", "properties": {"density": {"bar": "met", "least_change_taken_as_resolved": "12%"}, "Young's modulus": {"bar": "missed, with an error in a change of 21% (23% among films), against a bar of 11% and 64% for predicting no change", "least_change_taken_as_resolved": "26%"}, "refractive index": {"bar": "missed, with an error in a change of 4.1% among films, against a bar of 3.5% and 19% for predicting no change", "least_change_taken_as_resolved": "7%"}, "dielectric constant κ": {"bar": "missed, with an error in a change of 37% (45% among films), against a bar of 15% and 90% for predicting no change", "least_change_taken_as_resolved": "57%"}, "Tauc gap": {"bar": "missed, with an error in a change of 23%, against a bar of 9% and 39% for predicting no change", "least_change_taken_as_resolved": "26%"}, "mean bond length": {"bar": "missed, with an error in a change of 2.7% among films, against a bar of 2% and 22% for predicting no change", "least_change_taken_as_resolved": "4%"}, "mean coordination number": {"bar": "missed, with an error in a change of 13% (15% among films), against a bar of 10% and 69% for predicting no change", "least_change_taken_as_resolved": "17%"}}}, "atoms_in_the_cell": {"O": 64, "Si": 23, "Y": 12}, "density_g_per_cm3": 3.446, "mean_coordination": 4.971, "mean_bond_length_angstrom": 1.968, "formation_energy_ev_per_atom": -3.292, "static_dielectric_constant": 8.115, "refractive_index": 1.672, "tauc_gap_ev": 6.695, "electronic_dielectric_constant": 2.751, "hse06_gap_between_levels_at_gamma_ev": 6.031, "failures": ["It gave no elastic constants. They came out unstable, which this method's noise can cause."], "structure_from_the_learned_potential": {"cubic_cell_side_angstrom": 11.012, "positions_angstrom": {"O": [[3.084, 2.049, 10.3], [1.774, 2.357, 4.647], [3.09, 6.962, 3.477], [4.699, 3.999, 10.033], [7.31, 8.367, 10.368], [4.114, 5.592, 5.561], [8.06, 10.195, 4.574], [7.95, 4.254, 4.997], [10.218, 7.784, 1.602], [4.695, 7.204, 10.393], [9.919, 2.753, 5.991], [8.564, 4.295, 7.634], [7.595, 0.074, 9.154], [9.957, 9.152, 5.952], [1.643, 10.976, 9.253], [1.057, 8.861, 7.472], [7.837, 0.751, 0.568], [10.286, 7.001, 7.627], [5.575, 4.072, 7.205], [3.503, 9.464, 2.932], [3.244, 10.556, 0.442], [6.74, 4.382, 2.708], [0.15, 10.043, 0.932], [9.516, 9.213, 8.614], [0.201, 3.156, 0.172], [4.871, 1.525, 7.067], [2.682, 8.651, 5.384], [5.722, 10.111, 6.675], [0.002, 3.242, 2.84], [10.781, 0.773, 3.721], [6.002, 6.928, 8.232], [5.543, 1.393, 10.268], [2.964, 3.697, 7.154], [5.642, 2.994, 4.795], [0.859, 2.354, 8.378], [8.945, 7.803, 3.922], [0.37, 4.754, 8.383], [4.287, 0.514, 4.751], [3.727, 5.719, 8.293], [5.23, 9.49, 9.501], [3.504, 8.188, 7.976], [1.932, 1.511, 2.28], [9.061, 4.228, 1.378], [10.361, 0.874, 9.803], [7.706, 2.765, 9.739], [7.74, 1.981, 3.567], [2.553, 5.407, 0.055], [3.588, 4.492, 3.181], [3.183, 10.559, 7.056], [4.599, 2.957, 1.345], [10.866, 0.299, 7.144], [1.052, 8.802, 3.27], [7.911, 6.625, 1.941], [0.494, 6.737, 10.016], [8.234, 9.332, 1.806], [7.416, 2.221, 6.545], [9.233, 5.449, 9.713], [7.648, 8.05, 6.263], [1.696, 7.767, 1.01], [5.36, 9.045, 1.163], [1.603, 5.261, 4.969], [5.07, 0.405, 2.206], [0.385, 5.458, 1.424], [6.675, 5.141, 0.313]], "Si": [[4.096, 4.819, 6.959], [4.571, 0.07, 6.224], [2.566, 8.477, 3.778], [4.558, 2.587, 10.805], [4.483, 7.126, 8.72], [0.431, 0.766, 8.531], [10.454, 8.626, 7.442], [8.532, 8.733, 5.169], [7.225, 1.271, 10.156], [8.517, 3.468, 6.294], [8.782, 7.916, 2.332], [2.554, 9.021, 6.945], [10.517, 6.049, 8.912], [10.689, 4.013, 1.469], [1.259, 6.339, 0.381], [7.703, 5.088, 1.549], [5.746, 8.523, 10.69], [5.848, 2.636, 6.419], [0.544, 8.691, 1.726], [0.816, 1.928, 3.405], [4.225, 10.148, 1.662], [3.016, 5.534, 4.293], [7.078, 3.376, 3.941]], "Y": [[0.955, 3.661, 6.207], [4.5, 5.167, 1.148], [9.619, 0.546, 5.437], [3.812, 0.05, 9.282], [1.257, 0.821, 0.322], [9.05, 9.98, 10.666], [2.336, 3.962, 9.32], [3.813, 2.115, 3.372], [7.215, 0.089, 2.625], [7.064, 9.088, 8.035], [9.877, 3.174, 9.355], [7.038, 5.008, 9.124]]}}, "structure_relaxed_by_dft": {"cubic_cell_side_angstrom": 10.966, "positions_angstrom": {"O": [[3.078, 2.003, 10.195], [1.814, 2.304, 4.624], [3.086, 6.922, 3.401], [4.683, 3.977, 9.924], [7.342, 8.281, 10.403], [4.092, 5.631, 5.519], [7.961, 10.139, 4.577], [7.933, 4.258, 4.952], [10.168, 7.757, 1.587], [4.683, 7.161, 10.42], [9.867, 2.731, 5.962], [8.532, 4.299, 7.602], [7.625, 0.065, 9.125], [9.854, 9.096, 5.942], [1.651, 10.888, 9.159], [1.042, 8.805, 7.398], [7.777, 0.733, 0.593], [10.224, 6.956, 7.58], [5.542, 4.132, 7.172], [3.445, 9.462, 2.925], [3.231, 10.44, 0.381], [6.711, 4.341, 2.662], [0.165, 10.022, 0.952], [9.491, 9.144, 8.624], [0.258, 3.168, 0.144], [4.763, 1.609, 7.003], [2.719, 8.536, 5.369], [5.608, 10.159, 6.917], [0.036, 3.196, 2.818], [10.75, 0.734, 3.721], [5.961, 6.932, 8.238], [5.526, 1.356, 10.167], [2.944, 3.748, 7.118], [5.602, 3.047, 4.762], [0.857, 2.325, 8.302], [8.884, 7.741, 3.927], [0.355, 4.721, 8.334], [4.501, 0.481, 4.679], [3.66, 5.801, 8.249], [5.284, 9.428, 9.569], [3.492, 8.31, 8.042], [1.954, 1.457, 2.251], [9.049, 4.192, 1.363], [10.344, 0.863, 9.774], [7.682, 2.751, 9.713], [7.691, 1.952, 3.58], [2.555, 5.386, 0.044], [3.594, 4.453, 3.152], [3.089, 10.58, 6.893], [4.572, 2.935, 1.285], [10.75, 0.26, 7.116], [1.025, 8.736, 3.291], [7.871, 6.583, 1.926], [0.495, 6.712, 9.97], [8.199, 9.304, 1.843], [7.346, 2.25, 6.522], [9.188, 5.424, 9.692], [7.516, 8.021, 6.247], [1.698, 7.757, 1.002], [5.366, 8.98, 1.253], [1.59, 5.227, 4.912], [5.007, 0.431, 2.122], [0.406, 5.451, 1.448], [6.649, 5.106, 0.289]], "Si": [[4.063, 4.887, 6.935], [4.553, 0.124, 6.203], [2.557, 8.421, 3.759], [4.543, 2.558, 10.695], [4.451, 7.168, 8.74], [0.428, 0.737, 8.472], [10.398, 8.583, 7.415], [8.437, 8.673, 5.161], [7.204, 1.253, 10.119], [8.477, 3.473, 6.264], [8.737, 7.871, 2.335], [2.536, 9.014, 6.895], [10.462, 6.017, 8.874], [10.681, 3.994, 1.458], [1.27, 6.322, 0.38], [7.686, 5.049, 1.515], [5.781, 8.445, 10.743], [5.783, 2.691, 6.383], [0.541, 8.661, 1.735], [0.844, 1.874, 3.385], [4.185, 10.093, 1.636], [3.01, 5.509, 4.245], [7.045, 3.369, 3.918]], "Y": [[0.953, 3.629, 6.16], [4.492, 5.143, 1.136], [9.529, 0.539, 5.398], [3.835, 10.924, 9.169], [1.3, 0.805, 0.276], [9.051, 9.94, 10.675], [2.304, 3.936, 9.277], [3.833, 2.096, 3.318], [7.114, 0.067, 2.64], [7.068, 9.047, 8.078], [9.841, 3.145, 9.311], [6.988, 4.984, 9.078]]}}, "run_times": ["melt and quench on the learned potential PET-MAD-S 1.6 (with VASP's single points, to correct its pressure), 6 runs (96 to 99 atoms): 3,608 to 5,957 s each on 4 vCPUs (AMD EPYC, Intel Xeon).", "r²SCAN+rVV10 relaxation in VASP, 6 runs (96 to 99 atoms): 372 to 734 s each on 16 vCPUs (AMD EPYC, Intel Xeon).", "r²SCAN response to a field in VASP, 4 runs (96 to 99 atoms): 1,043 to 3,424 s each on 16 vCPUs (AMD EPYC).", "r²SCAN+rVV10 force constants in VASP, 4 runs (96 to 99 atoms): 418 to 922 s each on 16 vCPUs (AMD EPYC, Intel Xeon).", "r²SCAN+rVV10 elastic constants in VASP, 4 runs (96 to 99 atoms): 927 to 1,111 s each on 16 vCPUs (AMD EPYC).", "HSE06 levels in VASP, 4 runs (96 to 99 atoms): 208 to 269 s each on 16 vCPUs (AMD EPYC).", "r²SCAN optical spectrum in VASP, 4 runs (96 to 99 atoms): 512 to 789 s each on 16 vCPUs (AMD EPYC, Intel Xeon).", "r²SCAN+rVV10 elastic constants in VASP, with no result, 2 runs: 712 to 899 s each on 16 vCPUs (AMD EPYC, Intel Xeon)."]}